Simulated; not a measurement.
{"property": "core-level binding energies and their shifts (XPS)", "surface": "amorphous SiO₂ with 4.1 Si–CH₃ per nm²", "species": "F (fluorine atom), after a reaction on the surface. It is bonded to 1 Si of the surface. CH3 came loose from the slab. Within the slab 1 Si–C bond opened.", "structure_from": "r²SCAN+rVV10 in our DFT code relaxed it, after a search with a learned potential. That search was for the whole adsorbate and met this product on the way, so other products may lie lower, and the barrier to it wasn't calculated. In that functional it lies at -3.26 eV from the clean slab and the free adsorbate.", "series": ["Core levels of the products of the adsorption of single atoms on amorphous SiO₂ with 4.1 Si–CH₃ per nm², changing the element", "Core levels of the products of the adsorption of the radicals CH3, NH2, OH and F on amorphous SiO₂ with 4.1 Si–CH₃ per nm², changing the element", "Core levels of the products of the adsorption of F on the metals, nitrides and oxides that meet in selective deposition, changing the surface", "Core levels of the products of the adsorption of F on amorphous SiO₂, changing how the surface is ended"], "slab": "The slab was cut from a glass that the learned potential PET-MAD-S 1.6 quenched from the melt, and that r²SCAN+rVV10 relaxed to zero stress. Its lower part is held, and the cut bonds there are capped with H or OH. That potential chose which silanols to condense, and annealed the top, and r²SCAN+rVV10 then chose among several forms. CH₃ took the place of every silanol's OH, and one Si bears two. Here its cell has 54 O, 29 Si, 24 H, 6 C and F in all, on 1.45 nm², which makes 0.69 of the added species per nm². This is one patch of 1.5 nm² of one glass, whose sites differ from each other and from other patches'. It has strained small rings, and hollows about 5 Å deep. Its CH₃ are crowded, so taking one off can also release strain.", "definition": "A binding energy is the energy that takes one electron out of that atom's core shell, with the other electrons relaxed and the nuclei held, as in the main line of an X-ray photoelectron spectrum (XPS). It counts from the clean face's vacuum level, with the substrate's own lines held where they are on the clean face, as spectra are aligned in practice. A measured spectrum counts from the sample's Fermi level, and so lies several eV lower, so it's the distances between the lines here, the substrate's included, that compare with one. A shift is this line less the other, so that a positive one is a higher binding energy. Its initial-state part is the change in the depth of the shell's Kohn–Sham level without a hole, and its final-state part is the rest, which is negative where the hole is better screened. Satellites, multiplets and vibrations are left out.", "method": "Plane-wave PAW DFT in VASP 6.6.1, in r²SCAN, HSE06 and PBEsol, all on that one structure, with a cutoff of 450 eV, real-space projectors, Gaussian smearing of 0.05 eV, the Γ point, and the Coulomb kernel cut off across the vacuum. The PAW files are O, Si_GW, H, C and F. Each energy is the difference of two self-consistent total energies, with and without the hole (ΔSCF). The hole is spherical and has no spin, and the rest of the core is frozen. The runs are spin-polarised, with the total moment held at 1 μB. The electron leaves the slab. Our own classical correction turns the thin slab, with a hole in every cell, into a thick solid with one hole. It treats the hole as a charge in a layered dielectric (after Komsa and Pasquarello, Phys. Rev. Lett. 110, 095505, 2013), whose permittivity is the slab's own answer to a field in r²SCAN. With a hole the bands' fillings are held, with few or no empty bands, so VASP's warnings of too few bands and of their order are expected. The energy is minimised until a step gains under 3 meV, or for at most 21 steps (twice, if those still gain over 30), in PBEsol from the ground state's orbitals, and then in each other functional from the last one's. That aims at the state which grows out of the ground state, though where the hole pulls an empty level down, electrons can drift into it. Charges are Bader's, from critic2, and count the hole's own. They're only a rough guide to a shift, since a hole makes its atom's basin swell, and the border between two atoms of one element moves easily. So a species' gain of Bader electrons overstates what the hole draws from the slab, most of all where its atom is bonded to the surface. A bond here is a distance within about 0.4 Å of the sum of two covalent radii.", "scale": "The calculation gives only differences, so each functional is made to match one measured line of each element, which no shift depends on: F 1s at 694.31 eV in HF gas (as given by Beach, 1985); Si 2p3/2 at 107.1 eV in SiH4 gas (our estimate from the 107.3 eV that Ozaki et al., 2016 give for Si 2p, which we take for the doublet's centre); C 1s at 290.84 eV in CH4 gas (as given by Wang and Chong, 2025); O 1s at 539.9 eV in H2O gas (as given by Ozaki et al., 2016).", "known_errors": "Our lab check was on OH, water and small molecules on oxides, half of them on TiO₂. r²SCAN missed 14 measured shifts between two lines of one element in one sample by 0.30 eV on average, or 11% of their mean size (HSE06 by 0.31 eV and PBEsol by 0.29 eV), and by 1.1 at most, and had the right sign in 14 of the 14 of 0.2 eV or more. It missed 4 distances between lines of unlike elements by 0.34 eV on average, or 0.16% (HSE06 by 0.26 eV and PBEsol by 0.53 eV), and by 0.5 at most. That met our own marks. It had no case like this one, with such a species on this sort of substrate, so these values' errors may be larger. On the molecules by which we chose the PAW files, r²SCAN's shifts differed on average from those of all-electron PySCF, whose whole core relaxes, by 0.03 eV for F (3%; 8 molecules; 0.01 eV in the final-state part alone), 0.18 eV for Si (7%; 6 molecules; 0.11 eV in the final-state part alone), 0.05 eV for C (1%; 10 molecules; 0.03 eV in the final-state part alone) and 0.03 eV for O (2%; 8 molecules; 0.05 eV in the final-state part alone). In tests on a few insulators and semiconductors, a line moved by 0.03 eV on average and 0.16 at most with the holes twice as far apart, at the same coverage (21 holes, in PBEsol); by 0.03 eV on average and 0.10 at most with a thicker slab (9 holes, in PBEsol); by 0.01 eV on average and 0.08 at most with a finer k-mesh (15 holes, in PBEsol); by 0.03 eV on average and 0.13 at most with a cutoff of 600 eV and exact projectors (9 holes, in r²SCAN). Between our thin slabs of one compound, the distance of the substrate's own lines from each other varies by up to about 0.4 eV (0.7 in SrTiO₃). No shift of a surface species from a free molecule was checked against measurements, and such a one also has the error of the face's vacuum level. The lines are for this coverage, and include the field of the species in the other cells. In three PBEsol tests outside metals, a quarter of the coverage moved a line by 0.14 to 0.37 eV, or 14 to 27% of the species' change to the vacuum level. A line also depends on its structure: bonds 0.02 Å shorter moved one molecule's Hf 4f by 0.22 eV.", "substrate": {"about": "Its own lines are of a hole on one atom near the clean slab's middle, which is only 5 Å under its outermost atoms, moved by their initial-state shifts to the mean of that element's atoms there.", "binding_energy_eV": {"Si 2p3/2": {"r²SCAN": 108.09, "HSE06": 108.1, "PBEsol": 107.83}, "O 1s": {"r²SCAN": 537.34, "HSE06": 537.28, "PBEsol": 537.31}}, "standard_deviation_of_those_atoms'_levels_in_r²SCAN_eV": {"Si": 0.22, "O": 0.18}, "electronic_permittivity_in_the_slab's_middle_in_r²SCAN": 2.3, "change_of_the_vacuum_level_from_the_clean_face's_in_r²SCAN_eV": 0.26}, "lines": [{"line": "F 1s", "atom": "F1", "which_is": "F, bonded to Si of the surface", "atoms_like_it_with_itself": 1, "bond_lengths_ang": {"surface Si": [1.58]}, "height_over_the_clean_face's_outermost_heavy_atom_ang": -0.5, "binding_energy_eV": {"r²SCAN": 691.91, "HSE06": 691.84, "PBEsol": 691.82}, "shifts": [{"from": "free HF's F bonded to H", "eV": {"r²SCAN": -2.4, "HSE06": -2.47, "PBEsol": -2.49}, "initial-state_part_in_r²SCAN_eV": -0.17, "final-state_part_in_r²SCAN_eV": -2.23}], "in_r²SCAN": {"bader_charge_without_and_with_the_hole_e": [-0.84, -0.01], "species'_gain_of_bader_electrons_with_the_hole": 0.17, "correction_for_the_hole's_images_already_included_eV": 2.26}}, {"line": "Si 2p3/2", "atom": "Si2", "which_is": "surface Si bonded to 3 O, and to F of the species", "atoms_like_it_with_itself": 1, "bond_lengths_ang": {"O": [1.6, 1.62, 1.65], "species F": [1.58]}, "height_over_the_clean_face's_outermost_heavy_atom_ang": -1.5, "binding_energy_eV": {"r²SCAN": 108.52, "HSE06": 108.55, "PBEsol": 108.25}, "shifts": [{"from": "the substrate's own line", "eV": {"r²SCAN": 0.43, "HSE06": 0.45, "PBEsol": 0.42}, "initial-state_part_in_r²SCAN_eV": 0.11, "final-state_part_in_r²SCAN_eV": 0.32}], "in_r²SCAN": {"bader_charge_without_and_with_the_hole_e": [3.23, 3.49], "correction_for_the_hole's_images_already_included_eV": 2.19}}, {"line": "C 1s", "atom": "C3", "which_is": "surface C bonded to 3 H", "atoms_like_it_with_itself": 1, "bond_lengths_ang": {"H": [1.08, 1.08, 1.08]}, "height_over_the_clean_face's_outermost_heavy_atom_ang": -1.0, "doubt": "Its energy was slow to settle, probably as electrons drifted into a level that the hole pulls down. So every functional's value may include some or all of that transfer, and a measured line may be split, or lie higher. The atom has a moment, so its measured line is split by the hole's spin, and this is only about the mean of those parts.", "binding_energy_eV": {"r²SCAN": 290.3, "HSE06": 290.31, "PBEsol": 290.26}, "in_r²SCAN": {"bader_charge_without_and_with_the_hole_e": [-0.2, -0.77], "moment_without_and_with_the_hole_muB": [0.48, 0.67], "correction_for_the_hole's_images_already_included_eV": 2.26}}], "agreement_of_the_functionals": {"shifts_whose_sign_they_agree_on": 2, "shifts_whose_sign_they_disagree_on": 0, "their_mean_span": "0.06 eV, or 4% of the shifts' mean size"}, "clean_face's_top_atoms'_binding_energies_in_r²SCAN_eV": ["C bonded to 3 H and Si, 0.7 Å deep: 289.31", "Si bonded to 3 O and C, 1.6 Å deep: 107.43", "Si bonded to 2 O and 2 C, 1.8 Å deep: 106.66", "Si bonded to 4 O, 2.1 Å deep: 108.08"], "structure": {"about": "In Å, with z along the outward normal. The atoms with lines are numbered, and the rest of the species and the slab's nearest atoms follow.", "cell_ang": [[12.048, 0.0, 0.0], [-0.184, 12.041, 0.0], [0.0, 0.0, 22.0]], "atoms": ["F1 0.00 0.00 0.00", "Si2 -0.41 1.12 -1.05", "C3 3.57 -3.04 -0.50", "H 3.31 -2.34 -1.28", "H 4.20 -3.89 -0.72", "H 3.19 -2.89 0.50", "O -1.99 1.40 -1.03", "O 0.44 2.42 -0.59", "O 0.04 0.61 -2.55", "H -1.89 -1.57 -0.16", "H -1.24 -1.28 -1.77", "Si 1.56 2.94 -1.64", "C -2.16 -1.35 -1.19", "Si -3.12 0.22 -1.36", "Si 1.55 0.55 -3.17", "O 2.33 1.59 -2.17", "H 6.49 -2.48 0.53", "O 0.72 3.75 -2.77", "H 0.77 -4.89 -0.22", "O 2.36 -3.66 -3.76"]}, "run_times": ["the ground state of a slab in VASP, in PBEsol and then r²SCAN and then HSE06, with its answer to a field (114 atoms): 1,355 s on 16 vCPUs (Intel Xeon).", "a core hole of a slab in VASP, in PBEsol and then r²SCAN and then HSE06, 3 runs (114 atoms): 869 to 1,177 s each on 16 vCPUs (AMD EPYC, Intel Xeon)."]}